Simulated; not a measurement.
{"title": "A matched pair for the selective deposition of Mo: Mo(C₆H₆)₂, with no inhibitor, on TaN(100) and on SiO₂", "precursor": "Mo(C₆H₆)₂ [bis(benzene)molybdenum]", "co-reactant": "H₂ [hydrogen]", "series": ["Selective deposition: Mo(C₆H₆)₂ [bis(benzene)molybdenum], with no inhibitor, on two surfaces. The first is each member in turn, and the second is amorphous SiO₂ with 4.1 OH per nm²", "Selective deposition: each precursor, with no inhibitor, on two surfaces. The first is bare cubic TaN(100), distorted, and the second is amorphous SiO₂ with 4.1 OH per nm²"], "method": "Plane-wave PAW DFT, on periodic slabs. Learned potentials quenched any glass and proposed the poses and paths, and r²SCAN+rVV10 refined the lowest, so it gives the structures, bond lengths and charges. The other functionals' energies are single points on those structures, with hybrids only where the slab has a gap. A lower pose or path may exist, and only a few sorts of first reaction were searched.", "known_errors": "Such calculations failed our test of whether they predict a measured selectivity. A kinetic rule, which we fixed beforehand, turned their energies into a call of growth on one surface, on the other, or with no selectivity. It was right for 22 of 50 published cases (44%), where always saying “no selectivity” is right for 25. Of the 25 selective cases it got 6 and had 3 backwards, and it called 9 of the other 25 selective. Where all the functionals agreed it was right for 19 of 38. On 24 further cases it got 11, as does that same guess. This tests the slabs, the energies and that rule together, and says nothing of any one energy's accuracy. The simpler comparisons of rates that are given here weren't tested themselves, and neither they nor the methods' agreement should be read as a forecast of whether or where a film grows. Each surface is one small, ideal patch, which is taken to stay as it is. A rate is that of the most reactive site that was found, however scarce, so a face with few such sites can seem as reactive as one with many. Steps, grain boundaries, dirt, later reactions, the precursor's decomposition in the gas and the growth of nuclei are left out, so a ratio of first steps' rates isn't a film's selectivity. This method's transition states missed our check against measurements: r²SCAN+rVV10 put 18 of 19, mostly of small molecules on silicon and metals, lower against the gas than experiments do, and was off by 0.38 eV on average (76% of their mean size, or 3.7 decades in a rate at 250 °C), and rev-vdW-DF2 by 0.30 eV (59%). A second check judged r²SCAN+rVV10's mean errors by pass marks that we fixed beforehand. Its measurements are mostly of small molecules, and its desorptions mostly of weakly bound ones, near 200 K. The 55 free-energy barriers to desorption from metals were 22% off, mostly too high, which passes, but is no better than guessing one value for all (rev-vdW-DF2 was 30% off, mostly too low, and misses). Without Au and Ag r²SCAN+rVV10's error is 32%, which would miss. The 31 on bare oxides and graphite were 18% off, which passes (rev-vdW-DF2 was 29% off, and misses). The 20 prefactors of desorption were 1.5 decades off, mostly too high, which only just passes, but is no better than guessing one value for all. The 16 free-energy barriers to a first reaction on metals were 26% off, mostly too low, which misses (rev-vdW-DF2 was 26% off, mostly too low, and misses). The 14 free-energy barriers to a layer's decomposition on metals were 51% off, mostly too high, which misses, and is no better than guessing one value for all (rev-vdW-DF2 was 50% off, and misses). The worst was four times too high, in a perfect layer that left its fragments no free site, and 3 more layers gave no value. The 10 chances that a precursor reacts at a collision were 4.2 decades off, too high in 8, which misses, and is no better than guessing one value for all (rev-vdW-DF2 was 4.0 decades off, too high in 8, and misses). About half of those references are our estimates from the dose that saturates a face, whereas the calculation is for its best site. The 12 chances that H₂ or CH₄ reacts at a collision with a metal were 1.6 decades off, too high in 12, which passes (rev-vdW-DF2 was 1.0 decades off, too high in 10, and passes). The 43 full layers' densities were 27% off, which misses. On metals the outcome was right for 42 of 43 molecules that react on heating, and 18 of 27 that leave whole, which misses. Another 5 of its slowest cases hadn't ended. No rate was checked for a precursor of Mo, Ru or Hf, on a native oxide, or for any precursor on a layer. The TaN(100) slab isn't in its lowest form. The values here count from the slab as it was prepared, unless they say otherwise. We didn't test whether a state has taken a lower form. Our TaN(100) has only three planes, which may be too few. The SiO₂ slab isn't in its lowest form. The values here count from the slab as it was prepared, unless they say otherwise.", "definitions": "Energies are electronic ones, in eV, with no zero-point term. A binding energy, a top and a reaction energy count from the surface and the molecule apart, and are negative where they lie lower. A reaction's top is its highest saddle, or what stands in for one, and its products may lie higher still. Its barrier is that top above the whole molecule's bound state, as it's given. No barrier was searched between that state and the gas or a path's start, so the desorption barrier is taken as the binding's size. A reaction's values are those of the site where its path was followed, and its product may lie lower at another. A table of the fastest reaction's rates takes each method's own fastest at each temperature. A star marks what is bound to the surface, and ·H a molecule or ligand that has taken up a hydrogen.", "rates": {"about": "Rates are by transition-state theory, from each named method's energies on r²SCAN+rVV10's structures, with a value for each temperature. The spread is the range of the methods' logarithms. rev-vdW-DF2 and optB88-vdW are close kin, so their agreement shows little. Gases are ideal, with their translation, rigid rotation, symmetry number and spin. Calculated vibrations are r²SCAN+rVV10's harmonic ones, of the whole molecule and of the surface's light atoms that it engages. A small imaginary one counts as real, and any under 50 cm⁻¹ is raised to that. Estimated vibrations come from a rule of ours, which turns a gas's rigid motions into soft vibrations and is fitted to calculated ones, so their prefactors are only typical ones. On 919 calculated states, most of them outside that fit, it misses the free energy's thermal part by 12% on average (about 13-fold in a rate at 280 °C), and by far more with bulky ligands, so it's shifted to match a like calculated state where there is one. Where H₂ meets a precursor's fragment, the estimate for a top or an added product is instead the median of the like calculated ones, which misses those by 7% on average. Every site is taken to cover 0.2 nm², to match the calculated one, to ignore its neighbours and to trap each molecule that strikes it while it's empty. Desorption follows from that by detailed balance. “At once” marks a constant over kT/h, about 10¹³ s⁻¹, where this theory fails and no spread is given. A reaction's rate is how fast an unreacted site is converted for good, if that were its only reaction. A product can fall back until its by-product leaves, or until a further step uses it up, which is assumed to take a second. Only the time that a site spends unreacted is counted, so a rate can exceed that step's. An H atom that splits off an arriving molecule on a metal is assumed not to return. The rate includes the wait for a molecule, so it can't exceed the collisions, and methods that all reach that limit may still differ on the barrier. Tunnelling, other conformers and a weakly bound molecule's free gliding are left out, so the spread isn't the whole error. These are single steps on an ideal face, and not rates of growth.", "celsius": [150, 250, 350], "pressures_Pa": {"precursor": 10, "co-reactant": 100}}, "surfaces": {"TaN(100)": {"is": "bare cubic TaN(100), distorted", "note": "Real cubic TaN has vacancies. This perfect, thin slab distorts, which lifts one top N in four and lowers the energy by about 0.17 eV for each top Ta. That pattern is this cell's, not a measured one, and an adsorbate can change it.", "work_function_eV": {"r²SCAN+rVV10": 3.34}}, "SiO₂": {"is": "amorphous SiO₂ with 4.1 OH per nm²", "note": "This is one patch of 1.5 nm² of one glass, whose sites differ from each other and from other patches'. It has strained small rings, and hollows about 5 Å deep.", "slab's_band_edges_from_the_vacuum_eV": {"r²SCAN+rVV10": {"highest_filled": -8.15, "lowest_empty": -1.93}, "HSE06-D3(BJ)": {"highest_filled": -9.09, "lowest_empty": -1.75}}}}, "precursor_on_the_clean_surfaces": {"TaN(100)": {"cell": "1.54 nm², 96 atoms before the gas, 3×3 k-points and 510 eV", "doubts": ["Some of these results are doubtful; see the notes after them."], "whole_molecule": {"held_by": "4 bonds between its C and the face's Ta", "shortest_distances_Å": {"its C to the face's Ta": 2.37}, "its_most_stretched_bond": "Mo–C, by 8%", "bader_charge_of_the_bound_molecule_e": -0.72, "binding_energy_eV": {"r²SCAN+rVV10": -1.14, "rev-vdW-DF2": -0.85, "optB88-vdW": -0.95, "spread": "0.29 eV (25%)"}, "vibrations": "calculated", "desorption": {"log10_prefactor_per_second_at_250_C": 16.6, "log10_rate_constant_per_second": {"r²SCAN+rVV10": [3.2, 5.8, 7.5], "rev-vdW-DF2": [6.6, 8.6, 9.8], "optB88-vdW": [5.5, 7.6, 9.0], "spread": [3.4, 2.8, 2.3]}}}, "fastest_reaction_by_r²SCAN+rVV10_at_250_C": {"equation": "Mo(C₆H₆)₂ → Mo(C₆H₆)* + C₆H₆*", "doubts": ["Some of these results are doubtful; see the notes after them."], "sort": "scission of its Mo–C₆H₆ bond", "lengths_at_its_top_Å": {"Mo–C, parting": 2.83}, "bader_charge_of_the_gas's_atoms_at_its_end_e": -0.88, "reaction_energy_eV": {"r²SCAN+rVV10": -4.02, "rev-vdW-DF2": -3.59, "optB88-vdW": -3.78, "spread": "0.43 eV (11%)"}, "vibrations": "calculated and estimated", "log10_prefactor_per_second_at_250_C": 11.9, "notes_on_the_results": {"doubts": ["A constrained structure stands in for its transition state, so its rate is rough.", "On its path the molecule comes near its periodic image, so the values include that contact."]}}, "other_reactions": [{"equation": "Mo(C₆H₆)₂ → C₁₂H₁₁Mo* + H*, by C–H scission, on the face's metal atoms", "doubts": ["Some of these results are doubtful; see the notes after them."], "r²SCAN+rVV10": {"reaction_energy_eV": -2.92}, "notes_on_the_results": {"doubts": ["Its saddle is very loose, or another motion's.", "Its reaction energy is that of a lower form of the product, to which no way was calculated."]}}], "notes_on_the_results": {"doubts": ["The lowest pose, at -1.77 eV in r²SCAN+rVV10, has one of the molecule's own bonds open. It isn't taken as the bound molecule, as a reaction's path opens such a bond on its way. That can be easy, and a molecule that settles in that pose is held more firmly, and may face higher barriers, than is given.", "The single point of the bound molecule has a force of 0.23 eV/Å, where the run that made its structure had 0.02. That run had no spin, and the single point has moments."]}}, "SiO₂": {"cell": "1.45 nm², 101 atoms before the gas, 1×1 k-points and 540 eV", "whole_molecule": {"held_by": "no bond or hydrogen bond, going by distances", "shortest_distances_Å": {"its Mo to the face's H": 2.81}, "bader_charge_of_the_bound_molecule_e": 0.11, "binding_energy_eV": {"r²SCAN+rVV10": -1.07, "rev-vdW-DF2": -0.94, "optB88-vdW": -1.21, "HSE06-D3(BJ)": -1.13, "ωB97M-V": -1.14, "spread": "0.27 eV (25%)"}, "vibrations": "calculated", "desorption": {"log10_prefactor_per_second_at_250_C": 16.7, "log10_rate_constant_per_second": {"r²SCAN+rVV10": [5.6, 7.7, 9.2], "rev-vdW-DF2": [7.2, 9.0, 10.2], "optB88-vdW": [4.0, 6.5, 8.1], "HSE06-D3(BJ)": [4.9, 7.2, 8.7], "ωB97M-V": [4.8, 7.1, 8.6], "spread": [3.2, 2.5, 2.1]}}}, "fastest_reaction_by_r²SCAN+rVV10_at_250_C": {"equation": "O–H* + Mo(C₆H₆)₂ → O–Mo(C₆H₆)(C₆H₆·H)*", "doubts": ["Some of these results are doubtful; see the notes after them."], "sort": "addition of the face's O–H to its C₆H₆ ligand and its Mo", "lengths_at_its_top_Å": {"O–H, parting": 3.29, "H–C, forming": 2.34, "Mo–O, forming": 2.79}, "bader_charge_of_the_gas's_atoms_at_its_end_e": 0.84, "reaction_energy_eV": {"r²SCAN+rVV10": -1.01, "rev-vdW-DF2": -0.96, "optB88-vdW": -1.34, "HSE06-D3(BJ)": -0.91, "ωB97M-V": -0.94, "spread": "0.43 eV (43%)"}, "vibrations": "calculated", "log10_prefactor_per_second_at_250_C": 12.3, "notes_on_the_results": {"doubts": ["By r²SCAN+rVV10 at 250 °C its product mostly falls back, so its rate rests on the assumed further step, and would be higher if that is quicker.", "Another proposed path, which might be lower, came to nothing in DFT.", "Its reaction energy is that of a lower form of the product, to which no way was calculated."]}}, "other_reactions": [{"equation": "Mo(C₆H₆)₂ → Mo(C₆H₆)* + C₆H₆", "no_result": "DFT followed it, but its top, its product or its rate was unsound, so its values are left out. As calculated it wasn't clearly faster than those that are given, though it might be."}]}}, "co_reactant_on_the_clean_surface": {"TaN(100)": {"cell": "1.54 nm², 96 atoms before the gas, 3×3 k-points and 510 eV", "doubts": ["Some of these results are doubtful; see the notes after them."], "whole_molecule": {"held_by": "no bond or hydrogen bond, going by distances", "shortest_distances_Å": {"its H to the face's Ta": 2.24}, "bader_charge_of_the_bound_molecule_e": 0.0, "binding_energy_eV": {"r²SCAN+rVV10": -0.19, "rev-vdW-DF2": -0.08, "optB88-vdW": -0.08, "spread": "0.11 eV (58%)"}, "vibrations": "calculated", "desorption": {"log10_rate_constant_per_second": {"r²SCAN+rVV10": ["at once", "at once", "at once"], "rev-vdW-DF2": ["at once", "at once", "at once"], "optB88-vdW": ["at once", "at once", "at once"]}}}, "fastest_reaction_by_r²SCAN+rVV10_at_250_C": {"equation": "H₂ → H* + H*, on the face's metal atoms", "doubts": ["Some of these results are doubtful; see the notes after them."], "sort": "scission of its H–H bond on the face's metal atoms", "lengths_at_its_top_Å": {"H–H, parting": 1.07}, "bader_charge_of_the_gas's_atoms_at_its_end_e": -0.92, "barrier_eV": {"r²SCAN+rVV10": 0.33, "rev-vdW-DF2": 0.38, "optB88-vdW": 0.4, "spread": "0.07 eV (21%)"}, "top_eV": {"r²SCAN+rVV10": 0.13, "rev-vdW-DF2": 0.3, "optB88-vdW": 0.32, "spread": "0.19 eV (146%)"}, "reaction_energy_eV": {"r²SCAN+rVV10": -1.17, "rev-vdW-DF2": -0.83, "optB88-vdW": -0.94, "spread": "0.34 eV (29%)"}, "vibrations": "calculated", "log10_prefactor_per_second_at_250_C": 12.2, "notes_on_the_results": {"doubts": ["By r²SCAN+rVV10 at 250 °C its H could return within a second, so its rate holds only if that H is carried off."]}}, "log10_rate_of_the_fastest_reaction_per_site_per_second": {"r²SCAN+rVV10": [2.4, 2.7, 2.9], "rev-vdW-DF2": [0.4, 1.1, 1.5], "optB88-vdW": [0.2, 0.9, 1.4], "spread": [2.2, 1.8, 1.5]}, "other_reactions": [{"equation": "H₂ → H* + H*, with one H going to the face's N", "r²SCAN+rVV10": {"top_eV": 0.4, "reaction_energy_eV": -0.54}, "notes_on_the_results": {"doubts": ["At 250 °C its product mostly falls back."]}}], "notes_on_the_results": {"doubts": ["The single point of the bound molecule has a force of 0.13 eV/Å, where the run that made its structure had 0.02. That run had no spin, and the single point has moments."]}}}, "co_reactant_on_what_the_precursor_leaves_at_250_C": {"SiO₂": {"the_fragment": "It's the product of O–H* + Mo(C₆H₆)₂ → O–Mo(C₆H₆)(C₆H₆·H)*. The fragment is taken as given. By r²SCAN+rVV10 at 250 °C and 10 Pa it forms at 10^-0.2 s⁻¹ for each site, and falls back at 10^5.0 s⁻¹. That first reaction has doubts of its own. ·H₂ marks a ligand that has taken up two hydrogens. An atom that is called the face's may be the fragment's.", "cell": "1.45 nm², 126 atoms before the gas, 1×1 k-points and 540 eV", "whole_molecule": {"held_by": "no bond or hydrogen bond, going by distances", "shortest_distances_Å": {"its H to the face's H": 2.26}, "bader_charge_of_the_bound_molecule_e": 0.0, "binding_energy_eV": {"r²SCAN+rVV10": -0.09, "rev-vdW-DF2": -0.09, "optB88-vdW": -0.11, "HSE06-D3(BJ)": -0.11, "ωB97M-V": -0.11, "spread": "0.02 eV"}, "vibrations": "calculated", "desorption": {"log10_rate_constant_per_second": {"r²SCAN+rVV10": ["at once", "at once", "at once"], "rev-vdW-DF2": ["at once", "at once", "at once"], "optB88-vdW": ["at once", "at once", 13.1], "HSE06-D3(BJ)": ["at once", "at once", 13.1], "ωB97M-V": ["at once", "at once", 13.1]}}}, "fastest_reaction_by_r²SCAN+rVV10_at_250_C": {"equation": "Mo(C₆H₆)(C₆H₆·H)* + H₂ → MoH(C₆H₆)(C₆H₆·H)* + H*, with that H on an atom that held the fragment, and then MoC₁₂H₁₄ leaves to the gas", "doubts": ["Some of these results are doubtful; see the notes after them."], "sort": "scission of its H–H bond across the fragment's bond to the face", "lengths_at_its_top_Å": {"H–H, parting": 0.75, "H–O, forming": 2.28, "Mo–H, forming": 2.45}, "barrier_eV": {"r²SCAN+rVV10": 0.69, "rev-vdW-DF2": 0.68, "optB88-vdW": 0.68, "HSE06-D3(BJ)": 0.66, "ωB97M-V": 0.68, "spread": "0.03 eV (4%)"}, "top_eV": {"r²SCAN+rVV10": 0.59, "rev-vdW-DF2": 0.6, "optB88-vdW": 0.57, "HSE06-D3(BJ)": 0.55, "ωB97M-V": 0.57, "spread": "0.05 eV (8%)"}, "reaction_energy_with_the_by_product_in_the_gas_eV": {"r²SCAN+rVV10": 1.17, "rev-vdW-DF2": 1.15, "optB88-vdW": 1.54, "HSE06-D3(BJ)": 1.14, "ωB97M-V": 1.25, "spread": "0.40 eV (34%)"}, "desorption_barrier_of_the_by_product_eV": {"r²SCAN+rVV10": 1.28, "rev-vdW-DF2": 1.19, "optB88-vdW": 1.52, "HSE06-D3(BJ)": 1.42, "ωB97M-V": 1.37, "spread": "0.33 eV (26%)"}, "vibrations": "calculated and estimated", "log10_prefactor_per_second_at_250_C": 11.7, "notes_on_the_results": {"doubts": ["Its by-product was taken away and the rest relaxed. A short scan of any bond that held it met nothing harder than the reaction itself, but no saddle was searched for, so the rate is an upper limit.", "A path with a saddle 0.29 eV lower was passed over, for its poorer product or its other stages."]}}, "log10_rate_of_the_fastest_reaction_per_site_per_second": {"r²SCAN+rVV10": [-4.4, -2.1, -0.9], "rev-vdW-DF2": [-4.2, -2.1, -1.0], "optB88-vdW": [-8.2, -5.2, -2.9], "HSE06-D3(BJ)": [-4.1, -1.8, -0.6], "ωB97M-V": [-5.3, -2.5, -0.9], "spread": [4.1, 3.4, 2.3]}, "other_reactions": [{"equation": "Mo(C₆H₆)(C₆H₆·H)* + H₂ → Mo(C₆H₆·H)(H₂)* + C₆H₆, with further changes of bonds, with the co-reactant's H–H bond parted", "doubts": ["Some of these results are doubtful; see the notes after them."], "r²SCAN+rVV10": {"top_eV": 1.06, "reaction_energy_with_the_by_product_in_the_gas_eV": 1.17}, "notes_on_the_results": {"doubts": ["Its top is a constrained structure, and no saddle.", "Bonds other than its own changed too, and the energies include that."]}}, {"equation": "Mo(C₆H₆)(C₆H₆·H)* + H₂ → MoH(C₆H₆)* + C₆H₆·H₂", "doubts": ["Some of these results are doubtful; see the notes after them."], "r²SCAN+rVV10": {"top_eV": 0.84, "reaction_energy_with_the_by_product_in_the_gas_eV": 1.67}, "notes_on_the_results": {"doubts": ["One of its bonds parts where no saddle was located, so its saddle is that of another stage."]}}]}}, "comparison": {"about": "These are calculated steps on ideal slabs, and no forecast of whether or where a film grows, even where the methods agree. A rule that we built on such steps called 22 of 50 published cases of selective deposition rightly (44%), where always saying “no selectivity” gets 25. What follows comes from the same states as the rates above. The precursor's uptake is how often an empty site gains it for at least a second. Where the bound molecule stays that long, every collision is assumed to count, less any that a calculated saddle before that state turns back. Otherwise it's the collisions times the chance of its likeliest reaction that leaves its central atom there. It has a range where a product can fall back or carry that atom off, or where the whole molecule, if it ignored its neighbours, would fill most sites but leaves within a second, as the further step that uses that state up takes a second or no time. Where r²SCAN+rVV10 has a by-product leave within that second, its calculated exit is the further step, and gives no range.", "log10_of_the_precursor's_uptake_on_TaN(100)_over_that_on_SiO₂": {"r²SCAN+rVV10": ["4.4 to 7.3", "4.4 to 9.4", "4.4 to 10.7"], "rev-vdW-DF2": ["4.5 to 7.9", "4.5 to 9.8", "4.4 to 11.1"], "optB88-vdW": ["0.0 to 3.4", "0.5 to 6.2", "1.0 to 8.1"], "spread": [4.5, 4.0, 3.4]}, "at_250_C": "By r²SCAN+rVV10, on TaN(100) the precursor is taken up by reacting (Mo(C₆H₆)₂ → Mo(C₆H₆)* + C₆H₆*), at very roughly 10^4 s⁻¹. On TaN(100) the top is no saddle, so the rate is rough. On SiO₂ the precursor is taken up by reacting (O–H* + Mo(C₆H₆)₂ → O–Mo(C₆H₆)(C₆H₆·H)*), at about 10^-5 s⁻¹, or at about 10^0 s⁻¹ if that product, which can fall back, is used up at once. On SiO₂ that reaction may have an easier way than the one that is given, so the rate may be too low. Its calculated uptake is at least tenfold faster on TaN(100) by r²SCAN+rVV10 and rev-vdW-DF2, but left undecided between the two by optB88-vdW."}}